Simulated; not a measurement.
{"title": "SiCl₂(g) → SiCl₂*, at the two atoms of one dimer (bare Ge and bare Ge) on otherwise Cl-covered Ge(001)-2×1", "sort": "addition to dangling bonds", "process": "epitaxy on Ge from the vapour, or its doping, pretreatment or contamination", "equation": "SiCl₂(g) → SiCl₂*", "surface": "Cl-covered Ge(001)-2×1: rows of dimers, eight to a cell. Each dangling bond bears Cl, except at the reacting site. The site is the two atoms of one dimer (Ge and Ge), which are bare. What it costs to uncover a site isn't counted. In the equation, * marks a group on the surface.", "molecules": ["dichlorosilylene"], "series": [{"series": "addition to dangling bonds, as the crystal changes (reaction: SiCl₂(g) → SiCl₂*; face: (001)-2×1; cover of the other sites: Cl; site: the two atoms of one dimer)", "what_changes": "the crystal", "here": "Ge, at the two atoms of one dimer (bare Ge and bare Ge)"}, {"series": "addition to dangling bonds, as the cover of the other sites changes (reaction: SiCl₂(g) → SiCl₂*; crystal: Ge; face: (001)-2×1; at the two atoms of one dimer (bare Ge and bare Ge))", "what_changes": "the cover of the other sites", "here": "Cl"}, {"series": "addition to dangling bonds, as the reaction changes (crystal: Ge; face: (001)-2×1; cover of the other sites: Cl; at the two atoms of one dimer (bare Ge and bare Ge))", "what_changes": "the reaction", "here": "SiCl₂(g) → SiCl₂*"}], "method": {"slab": "The slab has 7 atomic layers, and was built at the bulk's r²SCAN+rVV10 lattice constants. Its lowest two layers are held, as is the underside's ending of H. The top's reconstruction and cover were chosen, and weren't tested against others. For this record DFT relaxed all but the 64 held atoms of the slab's 158 (Ge₁₁₂H₃₂Cl₁₄), in a periodic cell of 16.00 by 16.00 Å at 90° (2.56 nm²) that is 27.5 Å high.", "dft": "Plane-wave PAW DFT in our DFT code, with a cutoff of 510 eV (around which the plane waves fade out), the single k-point (0.25, 0.25), Gaussian smearing of 0.02 eV and a dipole correction. Each gas is one molecule in a box, at the same cutoff. Structures were converged on r²SCAN+rVV10's own forces, to 0.03 eV/Å unless a doubt says otherwise, by our optimiser, in which a learned potential only chooses the next point. Each energy is then a single point with a search for lower electronic states, magnetic ones included. The values in HSE06-D3(BJ), rev-vdW-DF2 and RPBE are such single points on r²SCAN+rVV10's structures, and not those methods' own minima or saddles. RPBE has no dispersion term, so can put a state that dispersion binds, as it does a large adsorbed molecule, far too high.", "search": "Paths were searched with the potential PET-MAD (PET-MAD-S 1.6, learned from r²SCAN without spin), with D3(BJ) added. From 1 choice of reacting atoms it relaxed 124 poses with the bonds half made, tried to climb from 7 of them to saddles, and drove the bonds from 10 other starts, and found 6 paths, repeats included. One of the lowest paths was then tried in DFT. A lower path, or another reaction altogether, may exist. Any barrier between the gas and the path's start wasn't searched for in DFT.", "clusters": "A value “on a cluster” is the slab's in HSE06-D3(BJ), plus the named method's less HSE06-D3(BJ)'s on H12Cl2Ge9Si, which is cut from each structure around the reacting atoms, with H on its 12 cut bonds. A gas is its own cluster. Those runs are our DFT code's, all-electron and scalar-relativistic, with the functionals in x2c-TZVPPall with added diffuse functions, and with no counterpoise correction. Whatever the cluster leaves out, such as most of a molecule's binding by dispersion, stays the hybrid's. As a test of the cut, the change from r²SCAN+rVV10 to HSE06-D3(BJ) in the reaction energy differs by 0.01 eV between cluster and slab, or 0% of that value.", "zero_point_terms": "They are harmonic, from the vibrations of 9 atoms at and around the reacting bonds, with all the others held. Each is for r²SCAN+rVV10's own states, and needn't suit a method whose value is between others."}, "known_errors": ["This sort of step missed our check against measurements. Against the measured activation energy of acetylene's sticking on Si(001), with zero-point terms added and the lowest of our mechanisms, r²SCAN+rVV10 was 0.50 eV too low (311% of its size). On the same structures the error was 0.48 eV (302%) in HSE06-D3(BJ), 0.41 eV (255%) in rev-vdW-DF2, 0.01 eV (6%) in RPBE. An apparent activation energy of sticking is only a rough measure of the saddle's energy from the gas.", "In 94 random steps of this kind, a second search with two to four times the tries found a path more than 0.1 eV lower, or one with no barrier, in 6, where barriers averaged 1.0 eV. Six slower ones hadn't ended, and neither search can find a mechanism that wasn't among its routes.", "On our structures, mostly of non-metals, VASP's single points repeated 133 of r²SCAN+rVV10's barriers to 0.008 eV on average (1% of their mean size), and 159 reaction energies to 0.012 eV (1%). A finer k-mesh moved such values by under 0.01 eV on average (under 1%), and by 0.17 eV at most.", "Energies are electronic ones, extrapolated to no smearing, with no zero-point, thermal or entropy terms and no spin–orbit coupling. They hold for this slab and coverage, and the slab's size wasn't varied for this case."], "reacting_bonds": {"site_and_mechanism": "the Si atom bridges the two sites", "bonds_to_form": ["Si159–Ge11", "Si159–Ge12"]}, "outcome": "No barrier was found along this path. DFT followed it downhill to the reacted state. It starts 0.23 eV below the reactants apart, with the gas's nearest atom 4.1 Å from one of the surface's.", "values": [{"quantity": "barrier from the path's start to its end", "definition": "No saddle was found, in r²SCAN+rVV10. The other methods didn't test that.", "eV": {"r²SCAN+rVV10": 0.0}}, {"quantity": "reaction energy", "definition": "The energy of the path's end less that of the reactants apart. It's negative where the step releases energy. The product is the minimum in which this path ends, and may not be the lowest.", "eV": {"r²SCAN+rVV10": -2.21, "HSE06-D3(BJ)": -2.2, "rev-vdW-DF2": -1.57, "RPBE": -0.82, "ωB97M-V on a cluster": -1.84}, "agreement": "The slab's 3 methods with dispersion agree on the sign, and span 0.64 eV, or 29% of r²SCAN+rVV10's value. RPBE, without dispersion, has the same sign as r²SCAN+rVV10.", "zero_point_term_to_add_eV": {"r²SCAN+rVV10": 0.07}}], "states": {"about": "All of these are r²SCAN+rVV10's, unless a key names another method. An atom's number is its place in the cell, and a bonded neighbour is any atom within about 1.3 times the sum of the covalent radii, which at a saddle can be a mere contact. Energies count from the surface before the step, with any arriving gas far away. Bader's charges are left out where their basins were doubtful, and on a slab with covalent bonds between like atoms, where their signs can mislead. Löwdin's are on another scale, and are too positive by the electrons that their orbitals miss, as their mean shows. A slab's gap and edges are those of the whole thin slab at its k-points, surface states and underside included, so they aren't the material's own. Those points omit Γ, so they can overstate even the slab's gap, and serve only to compare states. Where a molecule has no bound empty level, its LUMO is a state of its box. The dipole is the whole cell's, and is positive where its positive end is on top.", "in_order": [{"state": "the surface before the step", "is": "a minimum", "bonded_neighbours_Å": {"Ge11": "Ge23 2.43, Ge27 2.44, Ge12 2.53", "Ge12": "Ge11 2.53, Ge28 2.53, Ge24 2.53"}, "loewdin_charges_e": {"Ge11": 0.26, "Ge12": 0.01, "mean of all atoms": 0.03}, "gap_eV": {"r²SCAN+rVV10": 1.1, "HSE06-D3(BJ)": 1.51}, "band_edges_from_the_vacuum_eV": {"r²SCAN+rVV10": {"highest_filled": -6.46, "lowest_empty": -5.36}, "HSE06-D3(BJ)": {"highest_filled": -6.7, "lowest_empty": -5.19}}, "dipole_e_Å": -1.9}, {"state": "the arriving gas", "is": "a molecule of SiCl₂", "bonded_neighbours_Å": {"Si159": "Cl160 2.08, Cl161 2.08"}, "loewdin_charges_e": {"Si159": 0.6, "mean of all atoms": 0.06}, "homo_lumo_gap_eV": {"r²SCAN+rVV10": 3.3, "HSE06-D3(BJ)": 4.12}}, {"state": "the path's start", "is": "no minimum, but the point from which DFT's free relaxation began, as the potential's search placed it", "energy_eV": -0.23, "lengths_Å": {"Si159–Ge11": 4.52, "Si159–Ge12": 4.05}}, {"state": "the path's end", "is": "a minimum", "energy_eV": -2.21, "lengths_Å": {"Si159–Ge11": 2.37, "Si159–Ge12": 2.37}, "bonded_neighbours_Å": {"Ge11": "Si159 2.37, Ge27 2.44, Ge23 2.44, Ge12 2.61", "Ge12": "Si159 2.37, Ge28 2.44, Ge24 2.44, Ge11 2.61", "Si159": "Cl161 2.02, Cl160 2.02, Ge11 2.37, Ge12 2.37"}, "loewdin_charges_e": {"Ge11": -0.08, "Ge12": -0.08, "Si159": 0.79, "mean of all atoms": 0.03}, "gap_eV": {"r²SCAN+rVV10": 1.73, "HSE06-D3(BJ)": 2.11}, "dipole_e_Å": -1.79}]}, "structures": {"about": "Positions in Å of the reacting groups and the atoms that hold them, with the vacuum along +z. The slab is periodic in its plane, so two bonded atoms may be printed a cell apart. The minima and saddles are r²SCAN+rVV10's.", "the path's start": "Ge11 9.10 8.00 15.04; Ge12 11.51 8.00 15.84; Ge23 8.08 6.00 14.09; Ge24 11.90 6.15 14.15; Ge27 8.08 10.00 14.09; Ge28 11.90 9.85 14.15; Si159 9.78 8.35 19.49; Cl160 9.87 6.52 20.48; Cl161 10.73 9.60 20.84", "the path's end": "Ge11 8.70 8.00 15.36; Ge12 11.31 8.00 15.36; Ge23 8.10 6.00 14.11; Ge24 11.90 6.00 14.11; Ge27 8.10 10.01 14.10; Ge28 11.90 10.01 14.10; Si159 10.00 8.00 17.33; Cl160 10.01 6.33 18.48; Cl161 10.01 9.66 18.49"}, "run_times": ["relaxations with the learned potential PET-MAD and D3(BJ) (158 atoms): 47 s on 8 vCPUs (AMD EPYC).", "r²SCAN+rVV10 relaxation in our DFT code, with the learned potential PET-MAD choosing the steps, 3 runs (158 atoms): 113 to 120 s each on 16 vCPUs (AMD EPYC).", "r²SCAN+rVV10 single point in our DFT code, with a search for lower electronic states, 5 runs (158 to 161 atoms): 208 to 737 s each on 16 vCPUs (AMD EPYC).", "search for the step's paths with the learned potential PET-MAD and D3(BJ) (161 atoms): 1,640 s on 16 vCPUs (Intel Xeon).", "r²SCAN+rVV10 relaxation of a molecule in our DFT code, with the learned potential PET-MAD choosing the steps (3 atoms): 15 s on 8 vCPUs (AMD EPYC).", "r²SCAN+rVV10 single point of a molecule in our DFT code, with a search for lower electronic states (3 atoms): 24 s on 8 vCPUs (AMD EPYC).", "r²SCAN+rVV10 search for saddles and their ends in our DFT code, with the learned potential PET-MAD choosing the steps (161 atoms): 565 s on 16 vCPUs (AMD EPYC).", "rev-vdW-DF2 single point of a molecule in our DFT code, with a search for lower electronic states (3 atoms): 11 s on 8 vCPUs (AMD EPYC).", "RPBE single point of a molecule in our DFT code, with a search for lower electronic states (3 atoms): 6 s on 8 vCPUs (AMD EPYC).", "HSE06-D3(BJ) single point of a molecule in our DFT code, with a search for lower electronic states (3 atoms): 16 s on 8 vCPUs (AMD EPYC).", "rev-vdW-DF2 single point in our DFT code, with a search for lower electronic states, 2 runs (158 to 161 atoms): 143 to 185 s each on 16 vCPUs (AMD EPYC).", "RPBE single point in our DFT code, with a search for lower electronic states, 2 runs (158 to 161 atoms): 155 to 333 s each on 16 vCPUs (AMD EPYC, Intel Xeon).", "HSE06-D3(BJ) single point in our DFT code, with a search for lower electronic states (158 atoms): 40 s on one H200.", "HSE06-D3(BJ) single point in our DFT code, with a search for lower electronic states (161 atoms): 60 s on one H100.", "r²SCAN+rVV10 force constants by finite differences in our DFT code, 2 runs (158 to 161 atoms): 837 to 2,093 s each on 16 vCPUs (AMD EPYC, Intel Xeon).", "r²SCAN+rVV10 force constants by finite differences in our DFT code (3 atoms): 42 s on 8 vCPUs (AMD EPYC).", "single points of a molecule or a capped cluster in HSE06-D3(BJ), ωB97M-V, r²SCAN+rVV10, in a triple-zeta basis, in our DFT code, 2 runs (3 to 21 atoms): 6 to 35 s each on 8 vCPUs (AMD EPYC).", "single points of a molecule or a capped cluster in HSE06-D3(BJ), ωB97M-V, r²SCAN+rVV10, in a triple-zeta basis, in our DFT code (24 atoms): 96 s on 16 vCPUs (Intel Xeon)."]}